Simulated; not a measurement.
{"material": "amorphous SiO₂/largely crystalline HfO₂ with an oxide layer of 75% Li and 25% Pr", "family": "dipole layers between amorphous silica and largely crystalline hafnia", "design": {"dopant": "Pr", "codopant": "Li", "share": 75}, "added_cations_1e14_per_cm2": {"Li": 5.44, "Pr": 1.81}, "method": "Learned potentials made this structure. NEP89 quenched the two films, and PET-MAD relaxed them, and then, with every mass set to 25 u, melted the middle of the stack at 5000 K, held it at 3200 K for 4.5 ps, cooled it to 1400 K in 9 ps and then to 100 K, and relaxed it. r²SCAN in our DFT code at 500 eV (PAW, Γ point, dipole correction) then relaxed it for up to 12 steps, towards 0.12 eV/Å. Atoms tagged 0 stayed where the potentials put them, and those tagged 2 moved as one body. The undoped stacks' and crystalline oxides' values were calculated beforehand in our DFT code, with the same PAW files. A threshold shift is the vacuum step of a blank, which is the same stack with a layer of HfO₂, less this stack's. The learned potential is poor for open 4f shells, so it melted La in place of Pr, and only the DFT relaxation tells the two apart. There Pr is trivalent, with its 4f electrons held in the core, so their levels are left out of the gap.", "check_against_measurements": "This method missed its check: for six elements, differences between mean shifts were 0.32 V off, where 0.25 was allowed and predicting no change gives 0.44. That supports a large change's direction, and not its size. The other quantities are unchecked. No measured shift was compared for Li. No measured shift was compared for Pr.", "limits": "There is no silicon channel, gate metal or fixed charge, and the layer was put at the interface by hand. The potentials have no explicit long-range electrostatics. PET-MAD's energies favour large dipoles more than r²SCAN's do, so it probably exaggerates differences between layers. The slab's free faces can set its gap. The melt's height is fixed by an assumed volume for each oxide, which the added thickness mostly repeats.", "note": "This is one small glass. Its step scatters from glass to glass by 0.6 to 1.2 V, depending on the layer, so only the mean of many is a prediction. A state's shares are as our DFT code divides it among the atoms, and another division would give other shares.", "caution": "Some of these results are doubtful; see the notes after them.", "zero_of_the_shifts": "The blank only adds HfO₂ to HfO₂, which should shift nothing, yet its vacuum step lies 0.26 ± 0.05 V from that of the stack with no layer, for an unknown cause. So the zero of these shifts is unsure by about that much, and those from the blank were mostly more negative than the measured ones.", "threshold_shift_of_all_cells_V": {"mean": -0.906, "standard_error": 0.068, "cells": 128, "mean_from_the_stack_with_no_layer": -0.641}, "r2SCAN": {"vacuum_step_hafnia_less_silica_eV": -0.339, "slab_gap_eV": 4.023, "highest_filled_state_shares": {"O": 0.95, "Si": 0.0, "Hf": 0.05, "Li": 0.0, "Pr": 0.0}, "lowest_empty_state_shares": {"O": 0.5, "Si": 0.0, "Hf": 0.49, "Li": 0.0, "Pr": 0.0}, "threshold_shift_V": -1.336, "largest_force_left_eV_per_angstrom": 0.075, "dopants": {"Li": {"effective_coordination_number": 3.28, "oxygen_bond_angstrom": 2.001, "share_of_its_oxygens_on_Si": 0.63, "share_of_its_oxygens_on_Hf": 0.63}, "Pr": {"effective_coordination_number": 5.04, "oxygen_bond_angstrom": 2.392, "share_of_its_oxygens_on_Si": 1.0, "share_of_its_oxygens_on_Hf": 0.3}}, "Si_O_Si_bridges": 39, "oxygens_on_one_Si": 18, "O_O_bonds": 0}, "structure_from_the_learned_potentials": {"cell_angstrom": [10.5, 10.5, 28.0], "elements": "O O O Si O O O Si Si Si O O O O Si O O O O O O O O O O Si Si O O O Si Si O Si O O Si O O O Si Si Si O Si O O Si O O O O O O O O Si O Si O O Si Si O Si O Si Si O Si O O O Hf O O Hf O O Hf O O O Hf O O Hf Hf Hf O O Hf Hf O O O Hf Hf O O O O O O O Hf O Hf Hf Hf O O O O O O O Hf O O Hf O O Hf O Hf O O O Hf Hf O Hf O O O O O O O O Hf Hf O O Li Pr Li Li Li O Li O Pr O O O Li", "tags": "10011101101011011000001010011010111000100000101001110010001011000011011122122111111212222111221121222212211112121222111122112111111121211222212111111111111111", "positions_angstrom": [[7.233, 7.038, 11.768], [8.244, 7.063, 5.15], [1.873, 1.411, 6.97], [3.42, 5.606, 11.181], [9.138, 5.482, 11.766], [2.304, 6.12, 10.107], [1.326, 9.439, 7.239], [6.542, 2.773, 12.312], [0.165, 3.1, 9.335], [7.905, 9.722, 8.446], [10.15, 0.996, 13.054], [9.821, 8.393, 6.429], [6.247, 3.058, 13.892], [2.638, 5.036, 12.51], [4.308, 3.884, 6.359], [3.272, 9.752, 12.287], [8.223, 9.748, 12.371], [9.495, 9.501, 8.776], [7.973, 9.884, 5.235], [5.726, 4.216, 5.636], [7.394, 2.097, 5.503], [3.8, 10.243, 7.464], [9.134, 2.609, 15.539], [7.485, 3.846, 7.552], [7.49, 5.694, 9.542], [7.238, 3.66, 5.939], [0.405, 1.994, 6.719], [1.783, 3.362, 9.215], [5.48, 1.793, 11.623], [1.698, 5.361, 7.706], [3.588, 9.609, 13.973], [2.68, 9.256, 8.086], [3.964, 4.186, 10.492], [2.015, 9.459, 11.215], [10.41, 2.542, 10.86], [7.784, 0.582, 7.565], [1.443, 4.853, 6.175], [3.001, 4.612, 5.664], [5.83, 0.826, 16.241], [8.394, 4.509, 5.161], [8.338, 4.94, 8.41], [3.43, 1.327, 7.359], [1.965, 6.646, 8.645], [0.536, 7.417, 8.702], [7.633, 5.572, 11.191], [4.382, 4.26, 7.963], [9.598, 4.297, 9.256], [0.031, 8.687, 7.831], [7.431, 8.528, 7.407], [2.692, 9.421, 9.722], [1.044, 8.316, 11.717], [3.03, 3.427, 14.518], [0.649, 3.451, 6.082], [0.347, 5.81, 5.372], [6.881, 9.854, 9.678], [4.195, 2.248, 6.272], [9.213, 5.822, 5.687], [9.158, 5.789, 7.314], [8.504, 0.67, 13.072], [9.852, 1.128, 5.839], [4.46, 6.76, 11.476], [2.044, 3.745, 13.298], [8.248, 0.815, 6.011], [3.086, 7.684, 8.026], [8.273, 8.459, 5.992], [10.147, 2.132, 8.114], [8.638, 6.848, 15.588], [3.444, 3.497, 9.142], [3.798, 1.894, 8.831], [0.664, 1.533, 11.907], [1.19, 0.337, 11.023], [8.03, 2.051, 12.288], [9.312, 1.115, 20.574], [5.388, 9.952, 21.274], [0.31, 6.031, 18.835], [4.114, 2.809, 22.472], [5.587, 6.272, 20.962], [2.424, 9.085, 18.847], [9.628, 8.07, 20.119], [1.288, 4.452, 18.106], [6.781, 4.24, 11.608], [3.108, 3.718, 17.616], [3.338, 0.591, 14.582], [3.007, 7.835, 22.218], [8.237, 5.326, 15.14], [1.22, 4.485, 20.779], [5.481, 2.739, 20.932], [7.941, 1.072, 22.11], [0.55, 6.481, 20.762], [10.383, 0.073, 18.458], [1.234, 1.706, 16.553], [7.051, 2.348, 15.668], [2.767, 4.488, 22.081], [3.568, 9.79, 22.667], [9.081, 4.11, 20.22], [7.471, 6.81, 19.87], [0.149, 2.683, 21.039], [1.702, 10.295, 17.547], [6.187, 8.22, 21.764], [7.036, 6.06, 22.459], [3.974, 4.392, 20.436], [6.502, 4.458, 20.555], [7.83, 8.027, 14.852], [8.901, 9.593, 22.072], [1.313, 8.43, 21.309], [10.001, 4.405, 15.3], [7.716, 0.632, 14.519], [6.508, 9.411, 15.63], [8.485, 5.431, 18.664], [8.162, 7.694, 21.633], [2.004, 2.335, 12.414], [9.31, 2.742, 22.591], [3.541, 0.639, 17.452], [1.636, 2.818, 22.644], [1.738, 6.243, 22.523], [1.291, 0.826, 21.103], [5.231, 8.452, 16.759], [6.262, 0.63, 18.277], [9.81, 4.096, 17.418], [0.763, 8.866, 16.514], [10.399, 9.922, 20.51], [4.041, 7.862, 20.56], [7.022, 4.638, 17.721], [5.058, 4.302, 18.159], [6.325, 0.129, 22.85], [1.63, 7.268, 15.814], [5.629, 9.45, 19.224], [0.609, 2.701, 18.974], [7.566, 9.69, 17.371], [4.086, 8.025, 18.4], [3.384, 2.108, 16.167], [10.17, 6.855, 14.874], [8.073, 4.386, 21.957], [1.184, 5.167, 16.149], [6.604, 1.011, 20.545], [2.832, 6.872, 17.285], [5.469, 2.494, 18.848], [6.835, 2.824, 22.44], [9.466, 6.118, 21.969], [3.991, 1.013, 20.596], [4.192, 6.1, 22.481], [9.867, 1.97, 17.518], [2.867, 1.208, 22.242], [7.856, 1.818, 17.643], [8.677, 6.987, 17.204], [7.0, 8.146, 18.379], [9.503, 7.721, 12.545], [3.817, 1.445, 12.601], [9.521, 3.737, 12.113], [4.83, 4.12, 14.573], [5.057, 6.262, 18.84], [9.427, 8.913, 17.557], [2.73, 8.362, 14.549], [5.791, 8.708, 11.552], [5.197, 3.329, 16.257], [5.2, 9.298, 13.919], [0.459, 3.987, 13.581], [5.924, 1.1, 9.886]]}, "structure_after_r2SCAN": {"cell_angstrom": [10.5, 10.5, 28.0], "elements": "O O O Si O O O Si Si Si O O O O Si O O O O O O O O O O Si Si O O O Si Si O Si O O Si O O O Si Si Si O Si O O Si O O O O O O O O Si O Si O O Si Si O Si O Si Si O Si O O O Hf O O Hf O O Hf O O O Hf O O Hf Hf Hf O O Hf Hf O O O Hf Hf O O O O O O O Hf O Hf Hf Hf O O O O O O O Hf O O Hf O O Hf O Hf O O O Hf Hf O Hf O O O O O O O O Hf Hf O O Li Pr Li Li Li O Li O Pr O O O Li", "tags": "10011101101011011000001010011010111000100000101001110010001011000011011122122111111212222111221121222212211112121222111122112111111121211222212111111111111111", "positions_angstrom": [[7.3, 7.136, 11.725], [8.244, 7.063, 5.15], [1.873, 1.411, 6.97], [3.49, 5.664, 11.124], [9.203, 5.587, 11.72], [2.307, 6.118, 10.098], [1.326, 9.439, 7.239], [6.63, 2.869, 12.232], [0.181, 3.115, 9.318], [7.905, 9.722, 8.446], [10.252, 1.134, 13.055], [9.821, 8.393, 6.429], [6.337, 3.172, 13.8], [2.776, 5.159, 12.504], [4.308, 3.884, 6.359], [3.404, 9.796, 12.199], [8.343, 9.882, 12.309], [9.495, 9.501, 8.776], [7.973, 9.884, 5.235], [5.726, 4.216, 5.636], [7.394, 2.097, 5.503], [3.8, 10.243, 7.464], [9.261, 2.839, 15.405], [7.485, 3.846, 7.552], [7.525, 5.768, 9.506], [7.238, 3.66, 5.939], [0.405, 1.994, 6.719], [1.795, 3.375, 9.175], [5.562, 1.891, 11.549], [1.698, 5.361, 7.706], [3.754, 9.729, 13.877], [2.68, 9.256, 8.086], [3.98, 4.207, 10.474], [2.083, 9.516, 11.216], [10.471, 2.588, 10.846], [7.784, 0.582, 7.565], [1.443, 4.853, 6.175], [3.001, 4.612, 5.664], [5.955, 1.08, 16.15], [8.394, 4.509, 5.161], [8.338, 4.94, 8.41], [3.43, 1.327, 7.359], [1.965, 6.646, 8.645], [0.536, 7.417, 8.702], [7.695, 5.673, 11.154], [4.382, 4.26, 7.963], [9.592, 4.292, 9.249], [0.031, 8.687, 7.831], [7.431, 8.528, 7.407], [2.697, 9.44, 9.704], [1.116, 8.392, 11.752], [3.178, 3.516, 14.424], [0.649, 3.451, 6.082], [0.347, 5.81, 5.372], [6.879, 9.882, 9.666], [4.195, 2.248, 6.272], [9.213, 5.822, 5.687], [9.158, 5.789, 7.314], [8.614, 0.803, 13.008], [9.852, 1.128, 5.839], [4.531, 6.829, 11.321], [2.158, 3.848, 13.239], [8.248, 0.815, 6.011], [3.086, 7.684, 8.026], [8.273, 8.459, 5.992], [10.147, 2.132, 8.114], [8.722, 7.016, 15.475], [3.452, 3.496, 9.141], [3.798, 1.894, 8.831], [0.768, 1.625, 11.897], [1.284, 0.407, 11.037], [8.118, 2.154, 12.189], [9.534, 1.342, 20.409], [5.61, 10.178, 21.11], [0.503, 6.246, 18.675], [4.336, 3.036, 22.307], [5.809, 6.499, 20.797], [2.551, 9.246, 18.664], [9.85, 8.306, 19.945], [1.477, 4.665, 17.952], [6.836, 4.342, 11.541], [3.285, 3.875, 17.502], [3.49, 0.706, 14.461], [3.23, 8.061, 22.054], [8.304, 5.506, 15.017], [1.442, 4.712, 20.614], [5.703, 2.966, 20.767], [8.163, 1.299, 21.945], [0.772, 6.708, 20.597], [10.568, 0.27, 18.288], [1.401, 1.88, 16.391], [7.196, 2.612, 15.6], [2.989, 4.715, 21.916], [3.79, 10.016, 22.502], [9.303, 4.322, 20.066], [7.698, 7.016, 19.713], [0.371, 2.91, 20.874], [1.843, 10.435, 17.337], [6.409, 8.447, 21.599], [7.258, 6.286, 22.294], [4.196, 4.619, 20.271], [6.724, 4.684, 20.39], [7.968, 8.213, 14.716], [9.124, 9.82, 21.907], [1.535, 8.656, 21.144], [10.122, 4.633, 15.177], [7.842, 0.822, 14.453], [6.684, 9.661, 15.496], [8.656, 5.594, 18.52], [8.384, 7.92, 21.468], [2.113, 2.45, 12.343], [9.532, 2.969, 22.427], [3.674, 0.772, 17.318], [1.858, 3.045, 22.479], [1.96, 6.47, 22.358], [1.514, 1.053, 20.939], [5.356, 8.708, 16.583], [6.468, 0.848, 18.16], [9.991, 4.308, 17.272], [0.897, 8.972, 16.355], [10.621, 10.149, 20.346], [4.263, 8.089, 20.396], [7.219, 4.761, 17.567], [5.226, 4.528, 18.022], [6.547, 0.356, 22.685], [1.803, 7.386, 15.696], [5.834, 9.648, 19.065], [0.802, 2.914, 18.81], [7.74, 9.879, 17.207], [4.264, 8.251, 18.243], [3.593, 2.28, 16.093], [10.269, 6.968, 14.779], [8.296, 4.612, 21.792], [1.376, 5.311, 15.971], [6.827, 1.238, 20.38], [2.998, 7.016, 17.176], [5.654, 2.709, 18.685], [7.057, 3.051, 22.275], [9.688, 6.345, 21.804], [4.213, 1.24, 20.431], [4.414, 6.327, 22.316], [10.071, 2.166, 17.359], [3.089, 1.435, 22.078], [8.058, 1.989, 17.521], [8.785, 7.169, 17.08], [7.17, 8.312, 18.201], [9.534, 7.828, 12.525], [3.945, 1.601, 12.602], [9.626, 3.849, 12.064], [4.951, 4.311, 14.429], [5.292, 6.507, 18.657], [9.596, 9.057, 17.478], [2.949, 8.463, 14.474], [5.818, 8.775, 11.503], [5.36, 3.6, 16.125], [5.371, 9.456, 13.775], [0.578, 4.115, 13.49], [5.991, 1.162, 9.858]]}, "notes_on_the_results": {"known_limit": "Where our DFT code holds a lanthanide's 4f shell in the core, it uses pslibrary's PAW files with an added f projector. That projector was set by agreement with VASP, so a repeat in VASP isn't wholly independent. "}, "run_times": ["melt and quench of 2 cells with the learned potential PET-MAD, 64 runs (158 atoms): 2,025 to 6,160 s each on 4 vCPUs (AMD EPYC, Intel Xeon).", "r²SCAN relaxation in our DFT code, 128 runs (158 atoms): 114 to 981 s each on 16 vCPUs (AMD EPYC, Intel Xeon).", "HSE06 single point in our DFT code, 4 runs (158 atoms): 711 to 928 s each on 16 vCPUs (Intel Xeon)."]}